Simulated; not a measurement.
{"formula": "CaCuAs", "space_group": "P6_3/mmc", "property": "point defect", "of": {"defect": "La on Ca's site"}, "method": {"name": "r²SCAN supercell at one k-point, searched from several starting structures in PBEsol, corrected for its size, and set against HSE06's band edges", "program": "VASP 6.6.1, with our DFT code for the band edges and the permittivity, and pydefect 0.10.1 for the correction"}, "notes": ["Charges from +1 to −3 were calculated, in a supercell of 48 atoms whose images lie 10.7 Å apart. There, at one mean-value k-point, away from Γ, VASP relaxed 18 defect structures with PBEsol, and then, with r²SCAN, the best at each charge that the defect held. A relaxation stops, often at its first step in the second functional, once it is predicted to gain under 4 meV more in the first or 8 meV in the second, and that gain is counted. One that runs out of steps may have up to 50 meV left. The size correction (after Kumagai and Oba) uses a static permittivity of 20 to 22 by axis.", "Only the nearest neighbours are listed, so longer bonds may be left out."], "caution": "Some of these results are doubtful; see the notes after them.", "values": {"host_band_gap_eV": 0.52, "stable_charges": [1, 0], "transition_levels": [{"charges": "+1/0", "above_valence_band_eV": null, "below_conduction_band_eV": null}], "formation_energy_with_fermi_level_at_valence_band_top_eV": {"+1": 0.74, "0": null}, "formation_energy_with_fermi_level_in_mid_gap_eV": 1.0, "growth_for_these_energies": {"favours_the_defect": "most", "chemical_potentials_from_elements_at_0_K_eV": {"La": -2.07, "Ca": -1.24}, "in_equilibrium_with": ["elemental Cu", "solid LaAs from the Materials Project"]}, "unpaired_electrons": {"+1": 0, "0": 1}}, "structure": {"cell": {"a": 4.158, "c": 7.945}, "sites": [["Ca", "2a", 0, 0, 0], ["Cu", "2c", "1/3", "2/3", 0.25], ["As", "2d", "1/3", "2/3", 0.75]], "relaxed_in": "r²SCAN", "starting_structure": "a calculated one from the Materials Project"}, "ground_state": {"method": "r²SCAN", "program": "our DFT code", "energy_above_hull_meV_per_atom": 0, "magnetic_order": "none"}, "notes_on_the_results": {"notes": ["Aligned by the mean electrostatic potential, HSE06's valence-band top lies 0.27 eV below r²SCAN's, and its conduction-band bottom 0.12 eV above r²SCAN's, whose gap is 0.13 eV with the supercell's settings. Unless it is said below, a deep level stays put while those edges move, so its depth changes by that edge's shift.", "At a charge of 0 the electron has a wide orbital made of the band's own states, so that electron's energy is counted from the conduction-band bottom, and moves with it from r²SCAN to HSE06.", "At a charge of +1, it has 6 As at 3.11 Å, 6 Cu at 3.13 Å and 8 Ca at 3.99 to 4.18 Å, where Ca had 6 Cu at 3.12 Å, 6 As at 3.12 Å and 8 Ca at 3.97 to 4.16 Å. At a charge of 0, with one unpaired electron and 30% of the atoms' spin on one La, it has 6 Cu at 3.11 to 3.15 Å, 6 As at 3.13 to 3.16 Å and 8 Ca at 4.01 to 4.16 Å, where Ca had 6 Cu at 3.12 Å, 6 As at 3.12 Å and 8 Ca at 3.97 to 4.16 Å.", "The following capture's numbers are only for information, and aren't settled, since the energy of one of its two charges isn't. At a charge of 0 the defect can capture a hole from the valence-band top, which frees 0.35 eV. The atoms then move, by 1.5 amu^½ Å in mass-weighted distance, and give 0.11 eV to phonons, so the emission peaks at 0.24 eV. Of that relaxation, 0.06 eV is the correction for the cell's size, mostly for the ions' polarisation beyond it. The motion and its forces are only those within the cell. They relax too little within the cell for the phonons' energy to be told from noise, but by a classical estimate the band is 0.17 eV wide at half its height at 300 K. As it came, that energy is 17 meV, for a Huang–Rhys factor of 6.1, which is only for information. The two states' parabolas cross 0.14 eV up, which is the classical barrier to capture without light. Any error in HSE06's gap passes into these energies.", "Where La has a partly filled d or f shell, its levels are less sure, since r²SCAN misplaces such a shell. At a charge of −1 the extra electrons spread widely from each of the search's usual starting structures that settled in PBEsol, whose conduction band lies too low. So four distorted starting structures were relaxed again at a k-point where that band lies 0.09 eV higher. None gave a settled structure with those electrons localised in the gap. A DX centre isn't ruled out.", "These further numbers aren't settled. A state at a charge of −1 isn't counted, since a carrier is too loosely held for this method to be trusted on its energy. If it is counted, then by r²SCAN's own states, at +1, 0, −1, −2 and −3, (0/−1) lies 0.05 eV below the conduction-band bottom. A carrier in a wide orbital is counted from its band edge there, and moves with it from r²SCAN to HSE06. The energy of so spread an electron depends on the cell. At its one k-point, the perfect crystal's lowest empty level lies 0.16 eV above the conduction-band bottom.", "At a charge of 0 the electron settles on La, whose empty 4f levels r²SCAN puts too low, so that charge's energy and levels aren't settled.", "These numbers aren't settled, and are only for information. With the Fermi level at the valence-band top, the formation energy came out at 1.09 eV at a charge of 0. Counted from the valence-band top, the runs put the level (+1/0) at 0.35 eV.", "With the Fermi level at the valence-band top, the formation energy is 2.31 eV at a charge of −2 and 3.22 eV at −3. By these runs those charges are never stable, and in a larger cell the defect may not keep them.", "The remaining notes are on the crystal's structure and ground state.", "In r²SCAN, a gap as narrow as this crystal's is often half the real one, or less."], "on_the_method": {"known_error": "Twenty donors' levels were 0.15 eV from measured ones on average, but the seven deeper than 0.1 eV were 0.4 off and the worst 1.4; formation energies were 0.5 eV off for Schottky and Frenkel pairs, nearly all in halides, and a like calculation of neutral oxygen vacancies was 0.8 eV off."}}, "run_times": {"this_property": ["Our DFT code, r²SCAN single point (6 atoms, 108 k-points): 4 s on 4 vCPUs (AMD EPYC).", "Our DFT code, HSE06 single point with band energies (6 atoms, 196 k-points, bands at 2 k-points): 40 s on 16 vCPUs (AMD EPYC).", "Our DFT code, r²SCAN single point with band energies (6 atoms, 196 k-points, bands at 4 k-points): 6 s on 4 vCPUs (AMD EPYC).", "Our DFT code, r²SCAN DFPT Γ-point phonons, permittivity and Born charges with their ground state (6 atoms, 256 k-points, further k-points of its own for the field's response): 41 s on 16 vCPUs (AMD EPYC).", "pydefect, finite-size charge corrections, 22 runs: 2 to 3 s each on 4 vCPUs, summing to 50 s.", "Its runs, timed or not, include those on the perfect crystal, and any on an element, but not those behind its hull of competing phases."]}}